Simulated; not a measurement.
{"formula": "Sb2S3", "space_group": "Pnma", "property": "a dopant's or impurity's charge states, levels and formation energy", "of": {"defect": "interstitial Co"}, "series": ["Guests between the atoms in Sb2S3 (Pnma)", "Co between the atoms in different crystals"], "results": {"r²SCAN+rVV10": {"method": {"name": "r²SCAN+rVV10 supercell at one k-point, searched from several starting structures in PBEsol, corrected for its size, and set against HSE06's band edges, with the energies of the states that are stable or nearly so from a larger supercell of 120 atoms at four k-points", "program": "VASP 6.6.1 for the supercells and the alignment of the band edges, and our DFT code for the host's permittivities, gap in HSE06 and competing phases, with our own scripts for the search, the relaxations and the size correction", "known_error": "As it's run here, against 10 measured levels of interstitials (all in Si or Ge), this method was 0.08 eV off on average, or 7% of the gap (18% at worst), where guessing mid-gap is 27% off. Any that it didn't find in the gap (2) count as at its edge. That passed our mark. The tests of the method as it's run here weren't blind: the calculation, and our rules for which values count, were refined after results on those cases had been seen, though nothing was fitted to them. Formation energies were checked only for 8 interstitial 3d metals in Si, and were 0.43 eV (16%) from measured ones on average, and mostly too low.", "formation_energies": "They are VASP's, all lowered by 0.03 eV, which is our DFT code's difference from it on single points at a charge of +1, each with its own elements. That is because VASP's PAW files here are lighter."}, "values": {"host_band_gap_in_HSE06_eV": 1.83, "stable_charges": [3, 2, 1, -3, -5], "further_charges_may_be_stable": true, "transition_levels": [{"charges": "+3/+2", "above_valence_band_eV": 0.06, "below_conduction_band_eV": 1.76}, {"charges": "+2/+1", "above_valence_band_eV": 0.89, "below_conduction_band_eV": 0.94}, {"charges": "+1/-3", "above_valence_band_eV": 1.33, "below_conduction_band_eV": 0.5}, {"charges": "-3/-5", "above_valence_band_eV": 1.55, "below_conduction_band_eV": 0.28}], "formation_energy_with_fermi_level_at_valence_band_top_eV": {"+3": -0.82, "+2": -0.76, "+1": 0.13, "0": 1.47, "-1": 2.83, "-2": 4.25, "-3": 5.45, "-4": 7.37, "-5": 8.54}, "formation_energy_with_fermi_level_in_mid_gap_eV": 1.04, "growth_for_these_energies": {"favours_the_defect": "most", "chemical_potentials_from_elements_at_0_K_eV": {"Co": -0.69}, "in_equilibrium_with": ["solid CoSbS from the Materials Project", "solid Co₃S₄ from the Materials Project"]}, "unpaired_electrons": {"+3": null, "+2": 3, "+1": 2, "-3": 0, "-5": 0}, "capture_of_a_carrier": {"check_of_the_relaxation_energy": {"method": "r²SCAN+rVV10 in VASP, on its own structures, corrected for each cell's size", "in_the_first_supercell_at_one_k_point_eV": 0.48}, "charge_before": 2, "captures": "electron", "zero_phonon_line_eV": 0.94, "relaxation_energy_eV": 0.48, "mean_phonon_energy_meV": null, "huang_rhys_factor": null, "classical_barrier_to_nonradiative_capture_eV": null, "emission_peak_if_radiative_eV": 0.46, "emission_width_at_300_K_eV": null}}, "bader_charges": {"method": "Bader's partition of r²SCAN+rVV10's density in our DFT code, on VASP's structures and spins, in units of e. They are usually much smaller than formal charges.", "by_the_cell's_charge": {"+3": {"guest": 0.7, "nearest_neighbours": [{"element": "Sb", "count": 1, "mean_charge": 1.33, "in_the_perfect_crystal": 1.28}, {"element": "S", "count": 5, "mean_charge": -0.78, "in_the_perfect_crystal": -0.86}]}, "+2": {"guest": 0.92, "nearest_neighbours": [{"element": "S", "count": 4, "mean_charge": -0.88, "in_the_perfect_crystal": -0.85}]}, "+1": {"guest": 0.59, "nearest_neighbours": [{"element": "Sb", "count": 1, "mean_charge": 1.21, "in_the_perfect_crystal": 1.28}, {"element": "S", "count": 3, "mean_charge": -0.88, "in_the_perfect_crystal": -0.86}]}, "−3": {"guest": 0.02, "nearest_neighbours": [{"element": "Sb", "count": 3, "mean_charge": 0.92, "in_the_perfect_crystal": 1.28}, {"element": "S", "count": 3, "mean_charge": -0.86, "in_the_perfect_crystal": -0.84}]}, "−5": {"guest": 0.03, "nearest_neighbours": [{"element": "Sb", "count": 3, "mean_charge": 0.89, "in_the_perfect_crystal": 1.28}, {"element": "S", "count": 3, "mean_charge": -0.89, "in_the_perfect_crystal": -0.84}]}}}, "second_code": {"method": "Our DFT code repeated the stable states in r²SCAN+rVV10 as single points on VASP's structures and spins, with its own PAW files and its own energies of the elements. It then searched each for a lower electronic state, with the spin free and the atoms held. The structures, the band edges, any change in a larger supercell and any hydrogen-like estimate are taken from the first calculation, so those aren't checked.", "levels_above_valence_band": {"(+3/+2)": {"VASP_eV": 0.06, "dft_eV": 0.05, "difference_as_percent_of_the_gap": -0.9}, "(+2/+1)": {"VASP_eV": 0.89, "dft_eV": 0.89, "difference_as_percent_of_the_gap": 0.3}, "(+1/−3)": {"VASP_eV": 1.33, "dft_eV": 1.35, "difference_as_percent_of_the_gap": 1.0}, "(−3/−5)": {"VASP_eV": 1.55, "dft_eV": 1.55, "difference_as_percent_of_the_gap": 0.2}}, "formation_energy_from_the_elements_in_mid_gap": {"VASP_eV": 0.38, "dft_eV": 0.35, "difference_as_percent": -6.9}, "search_by_charge": {"+3": "It found no state more than 0.05 eV lower.", "+2": "It found no state more than 0.05 eV lower.", "+1": "It found no state more than 0.05 eV lower.", "−3": "It found no state more than 0.05 eV lower.", "−5": "It found no state more than 0.05 eV lower."}}}, "HSE06": {"method": {"name": "HSE06 supercell at one k-point, with the atoms relaxed from where r²SCAN+rVV10 left them after a search in PBEsol, and corrected for its size, with r²SCAN+rVV10's changes of energy in a larger supercell of 120 atoms at four k-points", "program": "Our DFT code, after the semilocal runs in VASP 6.6.1, with our own scripts for the search, the relaxations and the size correction", "known_error": "As it's run here, against 9 measured levels of interstitials (all in Si or Ge), this method was 0.13 eV off on average, or 12% of the gap (28% at worst), where guessing mid-gap is 26% off. Any that it didn't find in the gap (2) count as at its edge. That missed our pass mark, since it lacked over a fifth of the levels. It gave no value for 1 more. The tests of the method as it's run here weren't blind: the calculation, and our rules for which values count, were refined after results on those cases had been seen, though nothing was fitted to them."}, "values": {"host_band_gap_eV": 1.84, "stable_charges": [2, 0, -5], "further_charges_may_be_stable": true, "transition_levels": [{"charges": "+2/0", "above_valence_band_eV": 1.15, "below_conduction_band_eV": 0.69}, {"charges": "0/-5", "above_valence_band_eV": 1.6, "below_conduction_band_eV": 0.23}]}}, "DD-RSH-CAM": {"method": {"name": "DD-RSH-CAM supercell at one k-point, with the atoms relaxed from where r²SCAN+rVV10 left them after a search in PBEsol, and corrected for its size, with r²SCAN+rVV10's changes of energy in a larger supercell of 120 atoms at four k-points", "program": "Our DFT code, after the semilocal runs in VASP 6.6.1, with our own scripts for the search, the relaxations and the size correction", "known_error": "As it's run here, against 9 measured levels of interstitials (all in Si or Ge), this method was 0.23 eV off on average, or 20% of the gap (54% at worst), and mostly too high, where guessing mid-gap is 26% off. Any that it didn't find in the gap (2) count as at its edge. That missed our pass mark, since it lacked over a fifth of the levels. It gave no value for 1 more. The tests of the method as it's run here weren't blind: the calculation, and our rules for which values count, were refined after results on those cases had been seen, though nothing was fitted to them."}, "values": {"stable_charges": null, "transition_levels": null}}}, "formation_energy_from_the_elements_in_mid_gap": {"about": "The guest comes from its element at 0 K, and any atom that it replaces returns to its own, so no compound limits their chemical potentials. The Fermi level is in the middle of HSE06's gap, and each method has its own lowest charge there. The elements have r²SCAN's structures and magnetic orders in each method, but for weak moments and moves worth under 0.05 eV, and any change that r²SCAN found in a larger supercell is added in each. Unless it's noted otherwise, the r²SCAN and rev-vdW-DF2 values are VASP's, shifted by our DFT code's difference from it on single points in r²SCAN. The HSE06 value comes from the same code and supercells as its levels, with no dispersion forces. The rev-vdW-DF2 value comes from single points in VASP on r²SCAN's structures and spins, at each charge within 0.5 eV of the lowest in r²SCAN. HSE06's and rev-vdW-DF2's formation energies haven't been checked against measurements. The charge in mid-gap is +1 in r²SCAN+rVV10, +2 in HSE06, +1 in rev-vdW-DF2. HSE06's value rests on elemental Co, and a hybrid is poorly suited to a magnetic metal.", "r²SCAN+rVV10": {"program": "VASP, shifted towards our DFT code", "charge": 1, "energy_eV": 0.35}, "HSE06": {"program": "our DFT code", "charge": 2, "energy_eV": -0.49, "by_charge_with_fermi_level_at_valence_band_top_eV": {"+2": -2.33, "0": -0.02, "−5": 7.99}}, "rev-vdW-DF2": {"program": "VASP, shifted towards our DFT code", "charge": 1, "energy_eV": 0.82}, "agreement": {"on_the_sign": "they disagree", "spread_eV": 1.31, "spread_as_percent_of_the_mean_size": 237}}, "explaining_quantities": {"about": "These are for the first supercell, and the charges that came out stable, except those whose energy is only an estimate. Each functional relaxes from the last one's structure, and stops once it's predicted to gain under 8 meV more (16 in r²SCAN, after its first step), so distances may be a few hundredths of an Å off its own minimum, or still the last one's. One k-point can split bonds that should be equal, by as much as 6% for a soft centre in a narrow gap, and so a splitting of that size doesn't show a real distortion. A guest's move off its site may be false too. Orbitals are Kohn–Sham ones at the supercell's one k-point, which misses the band edges, and count from that functional's own valence-band top with no correction for the cell's charge, so they aren't transition levels. The nearest atoms needn't all be bonded.", "host_band_edges_on_r²SCAN+rVV10's_structure_with_the_mean_potentials_aligned": {"r²SCAN+rVV10": {"valence_band_top_eV": 0.0, "conduction_band_bottom_eV": 1.45}, "HSE06": {"valence_band_top_eV": -0.23, "conduction_band_bottom_eV": 1.6}}, "host_static_permittivity_in_r²SCAN_principal_values": [11.1, 76.5, 126.2], "r²SCAN+rVV10": {"moments_and_shares": "within VASP's atomic spheres", "by_charge": {"+3": {"is_settled": false, "nearest_atoms_Å": {"S": [2.36, 2.38, 2.38, 2.39, 2.4], "Sb": [2.4]}, "largest_move_of_a_host_atom_Å": 0.73, "the_cell's_moment_μB": 0, "highest_filled_orbital": {"eV": -0.07, "percent_on_the_guest": 6}, "lowest_empty_orbital": {"eV": 0.97, "percent_on_the_guest": 61}}, "+2": {"nearest_atoms_Å": {"S": [2.27, 2.27, 2.28, 2.31]}, "largest_move_of_a_host_atom_Å": 0.25, "the_cell's_moment_μB": 3, "moment_on_the_guest_μB": 2.32, "highest_filled_orbital": {"eV": -0.06, "percent_on_the_guest": 24}, "lowest_empty_orbital": {"eV": 1.08, "percent_on_the_guest": 75}}, "+1": {"nearest_atoms_Å": {"S": [2.23, 2.27, 2.28], "Sb": [2.56, 2.77]}, "largest_move_of_a_host_atom_Å": 0.22, "the_cell's_moment_μB": 2, "moment_on_the_guest_μB": 1.73, "highest_filled_orbital": {"eV": 0.41, "percent_on_the_guest": 70}, "lowest_empty_orbital": {"eV": 1.5, "percent_on_the_guest": 34}}, "-3": {"nearest_atoms_Å": {"S": [2.17, 2.38, 2.42], "Sb": [2.42, 2.44, 2.53]}, "largest_move_of_a_host_atom_Å": 0.71, "the_cell's_moment_μB": 0, "highest_filled_orbital": {"eV": 0.46, "percent_on_the_guest": 50}, "lowest_empty_orbital": {"eV": 1.75, "percent_on_the_guest": 2}}, "-5": {"nearest_atoms_Å": {"S": [2.16, 2.37, 2.4], "Sb": [2.44, 2.45, 2.48]}, "largest_move_of_a_host_atom_Å": 1.03, "the_cell's_moment_μB": 0, "highest_filled_orbital": {"eV": 0.68, "percent_on_the_guest": 12}, "lowest_empty_orbital": {"eV": 1.7, "percent_on_the_guest": 2}}}}, "HSE06": {"moments_and_shares": "Hirshfeld's and Voronoi's, in our DFT code", "by_charge": {"+2": {"nearest_atoms_Å": {"S": [2.3, 2.3, 2.31, 2.33]}, "largest_move_of_a_host_atom_Å": 0.27, "the_cell's_moment_μB": 3, "moment_on_the_guest_μB": 2.53, "highest_filled_orbital": {"eV": -0.16, "percent_on_the_guest": 0}, "lowest_empty_orbital": {"eV": 1.94, "percent_on_the_guest": 25}}, "0": {"nearest_atoms_Å": {"S": [2.28, 2.29, 2.36], "Sb": [2.54]}, "largest_move_of_a_host_atom_Å": 1.64, "the_cell's_moment_μB": 3, "moment_on_the_guest_μB": 2.49, "highest_filled_orbital": {"eV": 0.34, "percent_on_the_guest": 12}, "lowest_empty_orbital": {"eV": 2.23, "percent_on_the_guest": 14}}, "-5": {"nearest_atoms_Å": {"S": [2.17, 2.37, 2.4], "Sb": [2.44, 2.45, 2.47]}, "largest_move_of_a_host_atom_Å": 1.11, "the_cell's_moment_μB": 0, "highest_filled_orbital": {"eV": 0.63, "percent_on_the_guest": 6}, "lowest_empty_orbital": {"eV": 2.08, "percent_on_the_guest": 1}}}}}, "structure": {"host": {"relaxed_in": "r²SCAN+rVV10", "relaxed_by": "our DFT code", "cell": {"a": 11.467, "b": 3.841, "c": 11.223}, "sites": [["Sb", "4c", 0.029, 0.25, 0.1735], ["Sb", "4c", 0.3524, 0.25, 0.9652], ["S", "4c", 0.0497, 0.25, 0.6223], ["S", "4c", 0.2047, 0.25, 0.3092], ["S", "4c", 0.3759, 0.25, 0.561]], "starting_structure": "a calculated one from the Materials Project"}, "defect_in_r²SCAN+rVV10": {"supercell_vectors_Å": [[0.0, 0.0, -11.223], [0.0, -11.467, 0.0], [-11.522, 0.0, 0.0]], "the_16_nearest_atoms_from_the_guest_by_charge_Å": {"+3, not settled": [["S", -0.01, -0.93, 2.17], ["S", -1.63, -1.65, -0.51], ["S", -1.76, 1.57, 0.3], ["S", 1.63, -1.67, -0.51], ["S", 1.78, 1.58, 0.3], ["Sb", 0.0, 0.65, -2.31], ["Sb", -0.02, -3.08, 0.77], ["Sb", 0.03, 2.7, 2.51], ["S", 1.95, -0.01, -3.59], ["S", -1.96, -0.01, -3.59], ["S", 0.0, 2.98, -2.8], ["Sb", 3.87, 0.66, -1.58], ["Sb", -3.89, 0.64, -1.59], ["Sb", -1.83, 3.91, -0.73], ["Sb", 1.86, 3.93, -0.71], ["S", 3.79, -0.83, 2.28]], "+2": [["S", -0.05, -1.98, 1.1], ["S", -1.86, 0.75, -1.08], ["S", 1.85, 0.76, -1.08], ["S", 0.01, 1.64, 1.63], ["Sb", -0.01, 1.48, -3.09], ["Sb", -1.97, 2.84, 0.36], ["Sb", 1.97, 2.84, 0.39], ["Sb", 1.92, -0.89, 2.92], ["Sb", -2.0, -0.88, 2.9], ["Sb", 1.86, -2.98, -1.38], ["Sb", -1.99, -2.99, -1.37], ["S", -0.02, 3.69, -1.96], ["S", 3.79, -2.02, 1.01], ["S", -3.88, -2.02, 1.02], ["S", 1.9, -1.25, -3.87], ["S", -1.94, -1.25, -3.89]], "+1": [["S", -0.04, 1.88, 1.19], ["S", -1.95, -0.92, -0.72], ["S", 1.96, -0.92, -0.72], ["Sb", 0.02, -1.91, 1.69], ["Sb", 0.0, 0.29, -2.76], ["S", 1.88, 2.86, -1.56], ["S", -1.98, 2.86, -1.56], ["S", 0.02, -3.86, 0.04], ["Sb", -0.05, 3.94, -0.29], ["S", 0.0, -2.05, -3.5], ["Sb", -1.87, -3.2, -1.71], ["Sb", 1.92, -3.21, -1.71], ["S", -0.02, -0.15, 4.13], ["S", 3.8, 1.86, 1.24], ["Sb", 1.94, 2.52, 3.07], ["Sb", -2.02, 2.52, 3.06]], "-3": [["S", 0.0, 0.86, 1.99], ["S", -1.81, -1.54, -0.08], ["S", 1.85, -1.56, -0.09], ["Sb", 1.66, 1.52, -0.89], ["Sb", -1.67, 1.53, -0.91], ["Sb", 0.02, -1.76, -1.82], ["S", 0.0, 3.05, -1.98], ["S", 0.04, -2.79, 2.57], ["S", -1.92, 0.26, -3.32], ["S", 1.97, 0.24, -3.31], ["Sb", -1.94, -0.17, 3.53], ["Sb", 1.96, -0.16, 3.52], ["Sb", 0.0, 3.35, 2.58], ["S", -3.79, 0.94, 1.79], ["S", 1.85, 3.78, 0.93], ["S", -1.84, 3.78, 0.93]], "-5": [["S", -0.02, 0.84, 1.99], ["S", -1.83, -1.5, -0.06], ["S", 1.86, -1.52, -0.06], ["Sb", 1.66, 1.57, -0.85], ["Sb", -1.69, 1.55, -0.88], ["Sb", 0.01, -1.41, -2.04], ["S", -0.02, 2.98, -2.15], ["S", 0.04, -2.72, 2.62], ["S", -1.81, 0.07, -3.33], ["S", 1.85, 0.08, -3.32], ["Sb", 1.97, -0.07, 3.52], ["Sb", -2.0, -0.06, 3.52], ["S", 3.72, 1.0, 1.57], ["S", -3.73, 0.99, 1.58], ["Sb", -0.04, 3.34, 2.55], ["S", 1.73, 3.75, 0.78]]}}}, "notes": {"on all the methods": ["Charges from +4 to −5 were calculated, in a supercell of 60 atoms whose images lie 11.2 Å apart. There, at one mean-value k-point, away from Γ, VASP relaxed 374 defect structures with PBEsol, and then, with r²SCAN+rVV10, the best at each charge that the defect held. A relaxation stops, often at its first step in the second functional, once it is predicted to gain under 4 meV more in the first or 8 meV in the second (16 after its first step), and that gain is counted. One that runs out of steps may have up to 50 meV left. The size correction (after Kumagai and Oba) uses a static permittivity of 11 to 126 by axis. Of the structures in PBEsol, 240 began from random places, at charges of +4, +3, +2, +1, 0, −1, −2, −3, −4 and −5, and 33 of these came to no usable end. An earlier best structure at each such charge was also relaxed further in PBEsol, towards a tolerance of 0.2 meV. Where PBEsol left other forms near the best there, the lowest few were relaxed in r²SCAN+rVV10 too. Last, 16 in PBEsol began from the best structure of a nearby charge. That stage, with its finds carried to nearby charges, lowered the first supercell's own state by 0.31 eV at +2, 0.51 eV at +1, 0.05 eV at 0 and 0.11 eV at −1. Since the first supercell's size can decide between close structures, four more of them, at charges of +3 and −5, were relaxed in r²SCAN+rVV10 in a larger one too. No clearly lower state came of that.", "Only its likeliest places and some random ones were calculated, so a lower one may have been missed.", "A guest that takes a host atom's site, and leaves that atom between the others, can count as this defect too, but the search often misses such forms. The values aren't compared with those of the two as separate defects, which may cost less.", "Every value leaves out spin–orbit coupling, which in r²SCAN+rVV10 narrows the host's gap by 0.06 eV (4%).", "The host was relaxed with its symmetry kept. On a coarser k-mesh that both codes took, VASP's gap with the supercell's PAW files differs from our DFT code's in HSE06 by −0.042 eV (−2.3%), and in DD-RSH-CAM by −0.082 eV (−4.5%). The conduction-band bottom is set by our DFT code's gap, so depths below it from VASP's cells would change by as much against VASP's own.", "DD-RSH-CAM's share of exact exchange comes from the electronic permittivity in r²SCAN, and wasn't made self-consistent. Fitted to the screening in the random-phase approximation on r²SCAN's bands, its inverse range is 1.24 Å⁻¹.", "The search can still miss a lower structure. In 91 settled defects of a random sample, twelve further random starting structures at each charge that they held lowered the least energy at some Fermi level by over 0.1 eV in 11, in r²SCAN's first supercell. The median of those falls was 0.4 eV (17% of the gap), and the largest 1.9 eV. Counting unstable charges too, 27 of 424 states fell by over 0.1 eV. This record's search had one more round than was tested there, and how often that still misses a structure wasn't measured.", "At a charge of +2, 0 and −1, the search's last stage replaced its earlier state, for a gain of under 0.5 eV. That earlier state could still be the lower in a larger supercell or a hybrid.", "To scale any error here, 0.1 eV is 5.5% of this crystal's gap in HSE06. The tests and other runs of ours that the methods' notes cite mostly used earlier builds of the programs."], "on r²SCAN+rVV10": ["Aligned by the mean electrostatic potential, HSE06's valence-band top lies 0.23 eV below r²SCAN+rVV10's, and its conduction-band bottom 0.15 eV above r²SCAN+rVV10's, whose gap is 1.45 eV with the supercell's settings. Unless it is said below, a deep level stays put while those edges move, so its depth changes by that edge's shift.", "With r²SCAN+rVV10, VASP also relaxed the states that are stable or nearly so in a larger supercell, of 120 atoms whose images lie 16.0 Å apart, and corrected them likewise. That changed their energies by +0.32 eV at +3, +0.03 eV at +2, +0.01 eV at +1, −0.06 eV at 0, +0.02 eV at −1, +0.07 eV at −2, +0.16 eV at −3, +0.37 eV at −4 and +0.52 eV at −5. In that cell they and the perfect crystal were last relaxed with four k-points in place of one, which by itself changed their energies by up to 0.01 eV. But at −1 the run with four can't be used, as it didn't finish, moved the far atoms too or brought one of the defect's levels into a band. So the energy there is less sure, and takes that change from the nearest charge that has its own. The results include those changes, while the structures and the relaxation that follows a capture are the first cell's. Any other charge takes the change of the nearest one that was repeated. Counting from the valence-band top, the first cell alone gave (+3/+2) at 0.36 eV; (+2/+1) at 0.90 eV; (+1/−3) at 1.29 eV; (−3/−5) at 1.37 eV. A still larger cell might move (+3/+2) and (−3/−5) by up to as much again, either way.", "The level (+1/−3) takes more than one electron at once (negative U), and there the charge 0 lies 0.01 eV higher, −1 lies 0.04 eV higher and −2 lies 0.13 eV higher. The level (−3/−5) takes more than one electron at once (negative U), and there the charge −4 lies 0.37 eV higher.", "At a charge of +3, it has 5 S at 2.36 to 2.40 Å and 1 Sb at 2.40 Å, and one Sb atom has moved 0.7 Å away from it. At a charge of +2, with three unpaired electrons and 86% of the atoms' spin on one Co, it has 4 S at 2.27 to 2.31 Å. At a charge of +1, with two unpaired electrons and 88% of the atoms' spin on one Co, it has 3 S at 2.23 to 2.28 Å and 1 Sb at 2.56 Å. At a charge of −3, it has 3 S at 2.17 to 2.42 Å and 3 Sb at 2.42 to 2.53 Å, and 3 Sb atoms have moved 0.6 to 0.7 Å off their sites. At a charge of −5, it has 3 S at 2.16 to 2.40 Å and 3 Sb at 2.44 to 2.48 Å, and one Sb atom has moved 1.0 Å towards it.", "From its element at 0 K, whatever else that would form, it costs 0.69 eV less.", "At a charge of +2 the defect can capture an electron from the conduction-band bottom, which frees 0.94 eV. The atoms then rearrange, by 18.1 amu^½ Å in mass-weighted distance, and give 0.48 eV to phonons, so the emission peaks at 0.46 eV. Of that relaxation, 0.09 eV is the correction for the cell's size, mostly for the ions' polarisation beyond it. The motion and its forces are only those within the cell. An atom moves by 1.5 Å or more, even to the nearest copy of the final structure. Any error in HSE06's gap passes into these energies. So this capture's relaxation probably includes a step from one well to another, which one pair of parabolas doesn't describe, and no phonon energy, Huang–Rhys factor, barrier or width is given. This isn't the light of a transition within Co's own d or f shells, which wasn't calculated. In our tests of an earlier version of this method in GaN, emission peaks were 0.15 to 0.9 eV too low, or 4 to 26% of its gap.", "At a charge of −5 at least one starting structure didn't settle, or moved atoms too far out for this cell, and is left out. Where Co has a partly filled d or f shell, its levels are less sure, since r²SCAN misplaces such a shell. The spin isn't settled, since in the first supercell, with four unpaired electrons the charge of +3 lies only about 0.03 eV higher than with none. That near the valence-band top, and at so high a charge, (+3/+2) may not lie in the gap at all, given the error of the correction for the cell's size. That near the conduction-band bottom, and at so high a charge, (−3/−5) may not lie in the gap at all, given the error of the correction for the cell's size. At a charge of −5 the correction for the cell's size is −1.0 eV. It takes the charge as a point, and hasn't been tested here at so high a charge, so what rests on that state is less sure than usual.", "These further numbers aren't settled. A state at a charge of +4 isn't counted, since a carrier is too loosely held for this method to be trusted on its energy. If it is counted, then by r²SCAN+rVV10's own states, at +4, +3, +2, +1, 0, −1, −2, −3, −4 and −5, (+4/+2) lies 0.08 eV above the valence-band top. A carrier in a wide orbital is counted from its band edge there, and moves with it from r²SCAN to HSE06. The energy of so spread a hole depends on the cell. At its one k-point, the perfect crystal's highest filled level lies 0.17 eV below the valence-band top.", "With the Fermi level less than 0.38 eV above the valence-band top, or less than 0.12 eV below the conduction-band bottom, its energy is below zero, so it would form until it had pushed the Fermi level back.", "The level (+3/+2) lies inside r²SCAN's own valence band, and would leave the gap if it moved with that edge to HSE06's.", "The chemical potentials rest on energies at 0 K in r²SCAN+rVV10, by our DFT code, of the elements, the host and any competing phases, each relaxed within its symmetry and searched for lower magnetic states in small cells. Those phases were picked from lists of known and predicted crystals by earlier calculations and learned potentials' estimates, so one may have been missed. Unmeasured cells that seem to be only the host with a little of the guest weren't counted.", "Only the nearest neighbours are listed, so longer bonds may be left out."], "on HSE06": ["Our DFT code then relaxed the perfect cell and 15 of the defect's structures in HSE06, on the same lattice but without dispersion forces. The perfect cell's atoms moved by up to 0.03 Å, which gained 0.14 eV, and the defect's structures were given the same moves beforehand. The valence-band top and the gap of 1.84 eV are HSE06's by our DFT code for the crystal's own cell, whose atoms were relaxed likewise, but on a k-mesh and with its symmetry kept. That widened the gap by 0.01 eV.", "At each structure's end our DFT code searched for a lower electronic state, with the net spin free. The atoms were held in that search, so it can miss a state that is lower only once they have moved. For the states that count it found none more than 0.03 eV lower.", "With r²SCAN+rVV10, VASP also relaxed the states that are stable or nearly so in a larger supercell, of 120 atoms whose images lie 16.0 Å apart, and corrected them likewise. That changed their energies by +0.32 eV at +3, +0.03 eV at +2, +0.01 eV at +1, −0.06 eV at 0, +0.02 eV at −1, +0.07 eV at −2, +0.16 eV at −3, +0.37 eV at −4 and +0.52 eV at −5. In that cell they and the perfect crystal were last relaxed with four k-points in place of one, which by itself changed their energies by up to 0.01 eV. But at −1 the run with four can't be used, as it didn't finish, moved the far atoms too or brought one of the defect's levels into a band. So the energy there is less sure, and takes that change from the nearest charge that has its own. HSE06 wasn't run in that cell, and its energies at those charges are given the same changes. A still larger cell might move a level by up to as much again, either way. Any other charge takes the change of the nearest one that was repeated.", "As the Fermi level rises through the gap, the defect's charge goes from +2 to 0, then −5. (+2/0) lies 1.15 eV above the valence-band top and 0.69 eV below the conduction-band bottom. It takes more than one electron at once, but there the charge +1 lies 0.04 eV higher, so near that a negative U isn't shown. (0/−5) lies 1.60 eV above the valence-band top and 0.23 eV below the conduction-band bottom. It takes more than one electron at once (negative U), and there the charge −1 lies 0.10 eV higher, −2 lies 0.23 eV higher, −3 lies 0.12 eV higher and −4 lies 0.53 eV higher.", "Counting from the valence-band top, the study from r²SCAN+rVV10's energies, in HSE06's gap of 1.83 eV on r²SCAN's structure, has (+3/+2) at 0.06 eV; (+2/+1) at 0.89 eV; (+1/−3) at 1.33 eV; (−3/−5) at 1.55 eV.", "At a charge of +2, with three unpaired electrons and 84% of the atoms' spin on one Co, it has 4 S at 2.30 to 2.33 Å. At a charge of 0, with three unpaired electrons and 83% of the atoms' spin on one Co, it has 3 S at 2.28 to 2.36 Å and 1 Sb at 2.54 Å, and one Sb atom has moved 1.6 Å away from it. At a charge of −5, it has 3 S at 2.17 to 2.40 Å and 3 Sb at 2.44 to 2.47 Å, and one Sb atom has moved 1.1 Å towards it.", "At a charge of −3 it can rearrange, but the best such structure that was found misses being stable by 0.12 eV where it comes nearest: it has 3 S at 2.17 to 2.40 Å and 3 Sb at 2.43 to 2.48 Å, and one Sb atom has moved 0.9 Å towards it.", "The defect's own relaxation in HSE06 gained 0.14 eV at +3, 0.02 eV at +2, 0.03 eV at +1, 0.08 eV at 0, 0.08 eV at −1, 0.07 eV at −2, 0.17 eV at −3, 0.11 eV at −4 and 0.12 eV at −5.", "The following capture's numbers are only for information, and aren't settled, since one of its two states isn't counted as stable. At a charge of 0 the defect can capture a hole from the valence-band top, which frees 1.11 eV. The atoms then rearrange, by 27.7 amu^½ Å in mass-weighted distance, and give 0.87 eV to phonons, so the emission peaks at 0.24 eV. Of that relaxation, 0.14 eV is the correction for the cell's size, mostly for the ions' polarisation beyond it. The motion and its forces are only those within the cell. An atom moves by 1.5 Å or more, even to the nearest copy of the final structure. Any error in HSE06's gap passes into these energies. So this capture's relaxation probably includes a step from one well to another, which one pair of parabolas doesn't describe, and no phonon energy, Huang–Rhys factor, barrier or width is given. This capture is at the level (+1/0), 1.11 eV above the valence-band top and 0.72 eV below the conduction-band bottom. That isn't among the levels above, since the state at a charge of +1 misses being stable by 0.04 eV where it comes nearest. In that state, with two unpaired electrons and 89% of the atoms' spin on one Co, it has 3 S at 2.26 to 2.32 Å and 1 Sb at 2.58 Å.", "At a charge of −5 at least one starting structure didn't settle, or moved atoms too far out for this cell, and is left out. Where Co has a partly filled d or f shell, its levels are less sure, since its starting structures and spins come from semilocal functionals, and a hybrid too can misplace such a shell. That near the conduction-band bottom, and at so high a charge, (0/−5) may not lie in the gap at all, given the error of the correction for the cell's size. At a charge of −5 the correction for the cell's size is −0.5 eV. It takes the charge as a point, and hasn't been tested here at so high a charge, so what rests on that state is less sure than usual.", "These further numbers aren't settled. A state at a charge of +4 isn't counted, since a carrier is held only weakly or loosely, and a distortion that wasn't calculated might trap it. If it is counted, then by HSE06's own states, at +4, +3, +2, +1, 0, −1, −2, −3, −4 and −5, the uncounted state at a charge of +4 misses being stable by 0.52 eV. The energy of so spread a hole depends on the cell. At its one k-point, the perfect crystal's highest filled level lies 0.21 eV below the valence-band top, and the hole gains up to 0.09 eV by exchange with itself.", "Only the nearest neighbours are listed, so longer bonds may be left out."], "on DD-RSH-CAM": ["Our DFT code then relaxed the perfect cell and 15 of the defect's structures in DD-RSH-CAM, on the same lattice but without dispersion forces. The perfect cell's atoms moved by up to 0.03 Å, which gained 0.10 eV, and the defect's structures were given the same moves beforehand. The valence-band top and the gap of 1.81 eV are DD-RSH-CAM's by our DFT code for the crystal's own cell, whose atoms were relaxed likewise, but on a k-mesh and with its symmetry kept. That widened the gap by 0.01 eV. DD-RSH-CAM's share of exact exchange falls from 100% at short range to 9% at long range, which is the inverse of the crystal's electronic permittivity, and is half way between at 0.4 Å.", "At each structure's end our DFT code searched for a lower electronic state, with the net spin free. The atoms were held in that search, so it can miss a state that is lower only once they have moved. At a charge of +3 it found a state 1.55 eV lower, with a net moment of 2.0 μB, which isn't counted, since a carrier is in a band or a wide orbital there, which gains too much by exchange with itself in so small a cell. At a charge of −2 the state that counts is that search's, with three unpaired electrons, and lies 0.56 eV below the state with one unpaired electron from which the search began, which is part of its gain on relaxing. At a charge of −3 the state that counts is that search's, with two unpaired electrons, and lies 1.64 eV below the state with no net spin from which the search began, which is part of its gain on relaxing. At a charge of −5 the state that counts is that search's, with opposed moments and no net spin, and lies 0.95 eV below the state with no net spin from which the search began, which is part of its gain on relaxing.", "With r²SCAN+rVV10, VASP also relaxed the states that are stable or nearly so in a larger supercell, of 120 atoms whose images lie 16.0 Å apart, and corrected them likewise. That changed their energies by +0.32 eV at +3, +0.03 eV at +2, +0.01 eV at +1, −0.06 eV at 0, +0.02 eV at −1, +0.07 eV at −2, +0.16 eV at −3, +0.37 eV at −4 and +0.52 eV at −5. In that cell they and the perfect crystal were last relaxed with four k-points in place of one, which by itself changed their energies by up to 0.01 eV. But at −1 the run with four can't be used, as it didn't finish, moved the far atoms too or brought one of the defect's levels into a band. So the energy there is less sure, and takes that change from the nearest charge that has its own. DD-RSH-CAM wasn't run in that cell, and its energies at those charges are given the same changes. A still larger cell might move a level by up to as much again, either way. Any other charge takes the change of the nearest one that was repeated.", "Its levels in DD-RSH-CAM aren't settled, since not every run finished soundly.", "Counting from the valence-band top, the study from r²SCAN+rVV10's energies, in HSE06's gap of 1.8 eV, has (+3/+2) at 0.06 eV; (+2/+1) at 0.89 eV; (+1/−3) at 1.33 eV; (−3/−5) at 1.55 eV. That puts (+3/+2) 1.76 eV, (+2/+1) 0.94 eV, (+1/−3) 0.50 eV and (−3/−5) 0.28 eV below HSE06's conduction-band bottom.", "These further numbers aren't settled. A state at a charge of −4 isn't counted, since our DFT code's search led to an electronic state 0.54 eV lower, for which there is no sound result. If it is counted, then by DD-RSH-CAM's own states, at +4, +3, +2, +1, 0, −1, −2, −3, −4 and −5, (+2/0) lies 0.61 eV below the conduction-band bottom, and the uncounted state at a charge of −4 misses being stable by 0.88 eV."]}, "run_times": ["HSE06 single point, with a search for lower states, in our DFT code, 2 runs (60 to 61 atoms): 202 to 369 s each on 8 vCPUs (AMD EPYC).", "HSE06 relaxation, with a search for lower states, in our DFT code, 18 runs (60 to 61 atoms): 237 to 5,740 s each on 8 vCPUs (AMD EPYC, Intel Xeon).", "HSE06 band edges of the host in our DFT code, 2 runs (20 atoms): 37 to 92 s each on 16 vCPUs (AMD EPYC, Intel Xeon).", "HSE06 relaxation of the host's own cell in our DFT code (20 atoms): 162 s on 8 vCPUs (Intel Xeon).", "DD-RSH-CAM single point, with a search for lower states, in our DFT code (60 atoms): 705 s on 8 vCPUs (Intel Xeon).", "DD-RSH-CAM relaxation, with a search for lower states, in our DFT code, 16 runs (60 to 61 atoms): 328 to 18,912 s each on 8 vCPUs (AMD EPYC, Intel Xeon).", "DD-RSH-CAM band edges of the host in our DFT code, 2 runs (20 atoms): 164 to 165 s each on 16 vCPUs (Intel Xeon).", "DD-RSH-CAM relaxation of the host's own cell in our DFT code (20 atoms): 129 s on 8 vCPUs (AMD EPYC).", "HSE06 single point of a reference in our DFT code (2 atoms): 239 s on 8 vCPUs (AMD EPYC).", "r²SCAN+rVV10 single point, with a search for lower states, in our DFT code, 6 runs (60 to 61 atoms): 45 to 178 s each on 8 vCPUs (AMD EPYC, Intel Xeon).", "r²SCAN+rVV10 single point of a reference in our DFT code (2 atoms): 22 s on 8 vCPUs (AMD EPYC)."]}